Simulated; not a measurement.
{"formula": "SrSnO3", "space_group": "P2_1/m", "property": "effective masses", "method": {"name": "r²SCAN without spin–orbit coupling or phonons, as the bare bands' conductivity masses, averaged over each edge's carriers at 300 K", "program": "The DFT code and BoltzTraP2 26.3.1", "known_error": "In our tests against HSE06 with spin–orbit coupling, r²SCAN's mean masses were 8% off for the electrons of 12 semiconductors and 13% off for the holes of nine, which were mostly too light."}, "notes": ["A carrier's mass is the harmonic mean over directions.", "The distance to the next band is the least at one k-point, among the states within 0.1 eV of the edge.", "Coordinates of k are in the reciprocal axes of the conventional cell.", "The remaining notes are on the crystal's structure and ground state.", "The gap in r²SCAN is typically 20 to 30% too narrow, by our tests."], "values": {"electron_mass_mₑ": 0.43, "electron_masses_by_direction_mₑ": {"at 12° from the normal to the bc plane": 0.42, "at 12° from c": 0.44, "along b": 0.45}, "electron_density_of_states_mass_mₑ": 0.43, "effective_density_of_conduction_states_at_300_K_per_cm3": 7e+18, "conduction_bottom_at": "Γ", "distance_to_the_next_conduction_band_eV": 2.43, "hole_mass_mₑ": 3.0, "hole_masses_by_direction_mₑ": {"along b": 1.8, "at 7° from a": 3.4, "at 7° from the normal to the ab plane": 7.1}, "hole_density_of_states_mass_mₑ": 5.6, "effective_density_of_valence_states_at_300_K_per_cm3": 3.3e+20, "valence_top_at": "near k = (0, 0.49, 0)", "distance_to_the_next_valence_band_eV": 0.0}, "structure": {"cell": {"a": 6.241, "b": 4.105, "c": 6.82, "beta": 107.34}, "sites": [["Sr", "2e", 0.0071, 0.25, 0.2433], ["Sn", "2e", 0.4957, 0.25, 0.6865], ["O", "2e", 0.1807, 0.25, 0.6664], ["O", "2e", 0.4782, 0.25, 0.3768], ["O", "2e", 0.7948, 0.25, 0.8775]], "relaxed_in": "r²SCAN", "starting_structure": "a calculated one from the Open Quantum Materials Database"}, "ground_state": {"method": "r²SCAN", "program": "dft", "energy_above_hull_meV_per_atom": 153, "magnetic_order": "none"}, "notes_on_the_results": {"notes": ["The remaining notes are on the crystal's structure and ground state.", "The crystal lies 153 meV per atom above another structure of this formula, a measured one (COD 9014162) in space group Pnma."]}, "run_times": {"this_property": ["r²SCAN single point with band energies, 2 runs (10 atoms, 54 k-points): 7 s (bands at 1 k-point) and 35 s (bands at 99 k-points) on 4 vCPUs (Intel Xeon).", "r²SCAN single point with band energies, 4 runs (10 atoms, 54 k-points): from 8 s (bands at 296 k-points) to 12 s (bands at 320 k-points) on 16 vCPUs (Intel Xeon), summing to 41 s.", "BoltzTraP2, band interpolation and Boltzmann transport (10 atoms, 7 bands, 613 irreducible k-points): 8 s on 4 vCPUs (AMD EPYC).", "Together these used 14 vCPU-minutes."]}}